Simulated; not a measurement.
{"formula": "CaYSe2", "space_group": "P4/mmm", "property": "relaxed structure and formation energy", "method": {"name": "r²SCAN", "program": "dft", "known_error": "On compounds other than oxides and halides in our tests, it missed measured formation enthalpies by 0.06 eV per atom and volumes by 1.6% on average. Its competing phases and elements may have used any of our builds. Put on one zero, their energies agreed within 0.13 meV per atom in nine of ten, but about one magnetic run in fifty ended in another state."}, "notes": ["A learned potential took the relaxation's first steps, and DFT finished it. No distortion of lower symmetry was looked for, except any that an order of spins or orbitals brings, so the crystal may be unstable against one.", "The hull is built from a list of measured and predicted phases of these elements, in the same method. Most of those were relaxed by a learned potential and then loosely by DFT, which in a few left the potential's cell as it was.", "In our tests the cohesive energies of 22 transition metals missed by 0.4 eV per atom on average, and a compound carries its elements' errors in proportion.", "The states at the Fermi level are averaged over about 0.1 eV.", "A label such as Se1 counts that element's sites, in the structure's order.", "The formation energy is relative to fcc Ca, hcp Y (ferromagnetic in r²SCAN, unlike the real metal; the moments lower that metal by about 40 meV per Y atom) and trigonal Se.", "Our list of phases has no other structure of this formula, so none was compared."], "values": {"formation_energy_eV_per_atom": -2.149, "energy_above_hull_meV_per_atom": 20, "cohesive_energy_eV_per_atom": 4.96, "band_gap_eV": 0.0, "states_at_fermi_level_per_eV_per_atom": 0.29, "unenhanced_sommerfeld_coefficient_mJ_per_K2_per_mol_of_atoms": 0.69, "density_g_per_cm3": 4.83, "volume_Å3_per_atom": 24.66, "magnetic_order": "none", "dimensions_of_bonding": 3, "is_polar": false, "nearest_neighbours_Å": {"Ca–Se": 2.91, "Y–Se": 2.91}, "neighbours": {"Ca": "6 Se at 2.91 Å [CaSe₆ octahedron]", "Y": "6 Se at 2.91 Å [YSe₆ octahedron]", "Se1": "4 Y at 2.91 Å and 2 Ca at 2.91 Å", "Se2": "4 Ca at 2.91 Å and 2 Y at 2.91 Å"}, "lowest_mixture_of_other_formulas": [{"formula": "CaY2Se3", "space_group": "P-3m1", "share_of_atoms": 0.75, "formation_energy_eV_per_atom": -2.117, "structure_is_from": "OQMD"}, {"formula": "CaSe", "space_group": "Fm-3m", "share_of_atoms": 0.25, "formation_energy_eV_per_atom": -2.324, "structure_is_from": "the Materials Project"}], "energy_above_that_mixture_meV_per_atom": 20}, "structure": {"cell": {"a": 4.115, "c": 5.824}, "sites": [["Ca", "1a", 0, 0, 0], ["Y", "1d", 0.5, 0.5, 0.5], ["Se", "1b", 0, 0, 0.5], ["Se", "1c", 0.5, 0.5, 0]], "relaxed_in": "r²SCAN", "before_relaxation": {"source": "a calculated one, made by putting other elements into a structure from the Materials Project or the Crystallography Open Database and relaxing it with the learned potential PET-OMat", "space_group": "P4/mmm", "cell": {"a": 4.128, "c": 5.844}, "sites": [["Ca", "1a", 0, 0, 0], ["Y", "1d", 0.5, 0.5, 0.5], ["Se", "1b", 0, 0, 0.5], ["Se", "1c", 0.5, 0.5, 0]]}}, "notes_on_the_results": {"notes": ["Through its 6 Se, Ca shares edges with 4 Ca and 8 Y, and corners with 6 Ca (Ca–Se–Ca 180°). Through its 6 Se, Y shares edges with 8 Ca and 4 Y, and corners with 6 Y (Y–Se–Y 180°).", "No lower state came from starting with parallel or opposed spins."]}, "run_times": {"relaxation_and_ground_state": ["The learned potential PET-MAD, first guess at the structure, which DFT may not use (4 atoms): 11 s on 4 vCPUs (AMD EPYC).", "r²SCAN single point, 11 runs: from 3 s (4 atoms, 432 k-points, light settings) to 13 s (8 atoms, 180 k-points, spin-polarised, light settings) on 4 vCPUs, summing to 76 s.", "r²SCAN single point, 2 runs (8 atoms, spin-polarised, light settings): 4 s (196 k-points) and 6 s (180 k-points) on 16 vCPUs (AMD EPYC).", "r²SCAN relaxation (4 atoms, 392 k-points, 4 steps): 3 s on one H100 GPU.", "r²SCAN relaxation (4 atoms, 2,048 k-points, 4 steps): 6 s on 16 vCPUs (AMD EPYC).", "r²SCAN single point with band energies (4 atoms, 490 k-points, bands at 207 k-points): 16 s on 4 vCPUs (Intel Xeon Platinum 8488C).", "Together these used 11 vCPU-minutes and 3 s of an H100."]}}